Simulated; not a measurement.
{"formula": "NiB4O7", "space_group": "Cmcm", "property": "infrared spectrum", "method": {"name": "r²SCAN+U (U = 2.4 eV on Ni), from the harmonic vibrations at Γ and the Born charges, with those charges from Berry phases, and with the electronic permittivity in HSE06", "program": "dft", "known_error": "In our tests of r²SCAN on 200 measured infrared and Raman lines of 41 crystals, half of the frequencies were within 1.6% and nine in ten within 7%, soft ones worst, but no intensity was compared with a measurement; none of those tests was on a magnet."}, "notes": ["In our tests HSE06's electronic permittivity was 5% below the measured one in MnO, and 7 to 25% below PBEsol+U's in four oxides.", "By symmetry, the optical modes are 10Ag + 11B1g + 7B2g + 8B3g, seen in Raman spectra alone; 8B1u + 10B2u + 9B3u, seen in infrared spectra alone; and 6Au, seen in neither.", "The magnetic order has less symmetry than the atoms, and the modes are averaged over its domains, so any splitting that it causes is left out.", "The lines are at their harmonic, transverse frequencies. Stability away from Γ wasn't calculated. Intensities are areas, averaged over directions and for a mole of the formula as it's written. A relative one has the largest as 100, and is null where symmetry forbids the line. Brackets give the direction of the field that is absorbed. Only the main shares of the kinetic energy are given. A line with no motion named may still stretch bonds.", "The remaining notes are on the crystal's structure and ground state.", "In our tests on oxides of divalent Mn or Ni, the gap in r²SCAN with a U was mostly too narrow, by up to 1.8 eV.", "r²SCAN+U can choose the wrong magnetic order, or give one to a crystal that really has none."], "caution": "The crystal's structure or ground state is in some doubt; see the notes after the results.", "values": {"infrared_active_lines": 27, "strongest_line_cm-1": 883, "its_intensity_km_per_mol": 2270, "total_intensity_km_per_mol": 11731, "highest_polar_longitudinal_frequency_cm-1": 1340, "lines": [{"frequency_cm-1": 160, "symmetry": "B1g", "relative_intensity": null, "raman_active": true, "kinetic_energy": "O 48%, Ni 45%"}, {"frequency_cm-1": 180, "symmetry": "Ag", "relative_intensity": null, "raman_active": true, "kinetic_energy": "Ni 98%"}, {"frequency_cm-1": 201, "symmetry": "B3g", "relative_intensity": null, "raman_active": true, "kinetic_energy": "Ni 77%, O 18%"}, {"frequency_cm-1": 205, "symmetry": "B2g", "relative_intensity": null, "raman_active": true, "kinetic_energy": "O 87%"}, {"frequency_cm-1": 210, "symmetry": "B2u (∥ b)", "relative_intensity": 4, "raman_active": false, "kinetic_energy": "Ni 71%, O 22%"}, {"frequency_cm-1": 282, "symmetry": "B1u (∥ c)", "relative_intensity": 6, "raman_active": false, "kinetic_energy": "Ni 59%, O 36%"}, {"frequency_cm-1": 287, "symmetry": "B1g", "relative_intensity": null, "raman_active": true, "kinetic_energy": "O 49%, Ni 47%"}, {"frequency_cm-1": 289, "symmetry": "B3u (∥ a)", "relative_intensity": 5, "raman_active": false, "kinetic_energy": "Ni 68%, O 25%"}, {"frequency_cm-1": 294, "symmetry": "B1u (∥ c)", "relative_intensity": 0, "raman_active": false, "kinetic_energy": "O 93%"}, {"frequency_cm-1": 313, "symmetry": "Au", "relative_intensity": null, "raman_active": false, "kinetic_energy": "O 92%"}, {"frequency_cm-1": 351, "symmetry": "Ag", "relative_intensity": null, "raman_active": true, "kinetic_energy": "O 76%, B 24%"}, {"frequency_cm-1": 351, "symmetry": "B3g", "relative_intensity": null, "raman_active": true, "kinetic_energy": "O 87%"}, {"frequency_cm-1": 374, "symmetry": "B1g", "relative_intensity": null, "raman_active": true, "kinetic_energy": "O 61%, B 34%"}, {"frequency_cm-1": 377, "symmetry": "B1u (∥ c)", "relative_intensity": 0, "raman_active": false, "kinetic_energy": "O 80%"}, {"frequency_cm-1": 409, "symmetry": "B2u (∥ b)", "relative_intensity": 0, "raman_active": false, "kinetic_energy": "O 93%"}, {"frequency_cm-1": 428, "symmetry": "B2g", "relative_intensity": null, "raman_active": true, "kinetic_energy": "O 57%, B 43%"}, {"frequency_cm-1": 458, "symmetry": "B3u (∥ a)", "relative_intensity": 2, "raman_active": false, "kinetic_energy": "O 92%"}, {"frequency_cm-1": 462, "symmetry": "B3g", "relative_intensity": null, "raman_active": true, "kinetic_energy": "O 88%"}, {"frequency_cm-1": 466, "symmetry": "Ag", "relative_intensity": null, "raman_active": true, "kinetic_energy": "O 82%, B 18%"}, {"frequency_cm-1": 477, "symmetry": "B1g", "relative_intensity": null, "raman_active": true, "kinetic_energy": "O 79%, B 21%"}, {"frequency_cm-1": 491, "symmetry": "B3g", "relative_intensity": null, "raman_active": true, "kinetic_energy": "O 80%"}, {"frequency_cm-1": 501, "symmetry": "B2g", "relative_intensity": null, "raman_active": true, "kinetic_energy": "O 72%, B 28%"}, {"frequency_cm-1": 509, "symmetry": "Au", "relative_intensity": null, "raman_active": false, "kinetic_energy": "O 88%"}, {"frequency_cm-1": 519, "symmetry": "B3u (∥ a)", "relative_intensity": 0, "raman_active": false, "kinetic_energy": "O 92%"}, {"frequency_cm-1": 546, "symmetry": "B2u (∥ b)", "relative_intensity": 0, "raman_active": false, "kinetic_energy": "O 92%"}, {"frequency_cm-1": 550, "symmetry": "Ag", "relative_intensity": null, "raman_active": true, "kinetic_energy": "O 97%"}, {"frequency_cm-1": 555, "symmetry": "Au", "relative_intensity": null, "raman_active": false, "kinetic_energy": "O 64%, B 36%"}, {"frequency_cm-1": 558, "symmetry": "B2g", "relative_intensity": null, "raman_active": true, "kinetic_energy": "O 76%, B 24%"}, {"frequency_cm-1": 579, "symmetry": "B1u (∥ c)", "relative_intensity": 10, "raman_active": false, "kinetic_energy": "O 62%, B 37%"}, {"frequency_cm-1": 584, "symmetry": "B1g", "relative_intensity": null, "raman_active": true, "kinetic_energy": "B 54%, O 46%"}, {"frequency_cm-1": 636, "symmetry": "B1u (∥ c)", "relative_intensity": 17, "raman_active": false, "kinetic_energy": "O 53%, B 44%"}, {"frequency_cm-1": 638, "symmetry": "Ag", "relative_intensity": null, "raman_active": true, "kinetic_energy": "O 86%"}, {"frequency_cm-1": 659, "symmetry": "B2u (∥ b)", "relative_intensity": 0, "raman_active": false, "kinetic_energy": "O 85%, B 15%"}, {"frequency_cm-1": 659, "symmetry": "B1g", "relative_intensity": null, "raman_active": true, "kinetic_energy": "O 67%, B 32%", "motion": "stretches B–O"}, {"frequency_cm-1": 662, "symmetry": "B3g", "relative_intensity": null, "raman_active": true, "kinetic_energy": "B 66%, O 34%"}, {"frequency_cm-1": 681, "symmetry": "B3u (∥ a)", "relative_intensity": 17, "raman_active": false, "kinetic_energy": "O 58%, B 41%"}, {"frequency_cm-1": 704, "symmetry": "B2g", "relative_intensity": null, "raman_active": true, "kinetic_energy": "O 51%, B 49%", "motion": "stretches B–O"}, {"frequency_cm-1": 714, "symmetry": "B1u (∥ c)", "relative_intensity": 47, "raman_active": false, "kinetic_energy": "O 62%, B 38%", "motion": "stretches B–O"}, {"frequency_cm-1": 722, "symmetry": "Au", "relative_intensity": null, "raman_active": false, "kinetic_energy": "O 59%, B 41%", "motion": "stretches B–O"}, {"frequency_cm-1": 723, "symmetry": "B3u (∥ a)", "relative_intensity": 7, "raman_active": false, "kinetic_energy": "B 50%, O 50%"}, {"frequency_cm-1": 728, "symmetry": "Ag", "relative_intensity": null, "raman_active": true, "kinetic_energy": "O 56%, B 44%"}, {"frequency_cm-1": 733, "symmetry": "B2u (∥ b)", "relative_intensity": 48, "raman_active": false, "kinetic_energy": "B 84%, O 16%", "motion": "stretches B–O"}, {"frequency_cm-1": 750, "symmetry": "B2u (∥ b)", "relative_intensity": 0, "raman_active": false, "kinetic_energy": "O 84%, B 16%"}, {"frequency_cm-1": 757, "symmetry": "B1g", "relative_intensity": null, "raman_active": true, "kinetic_energy": "O 85%"}, {"frequency_cm-1": 778, "symmetry": "B3g", "relative_intensity": null, "raman_active": true, "kinetic_energy": "O 98%"}, {"frequency_cm-1": 786, "symmetry": "B2u (∥ b)", "relative_intensity": 25, "raman_active": false, "kinetic_energy": "O 73%, B 27%"}, {"frequency_cm-1": 818, "symmetry": "Ag", "relative_intensity": null, "raman_active": true, "kinetic_energy": "O 69%, B 31%", "motion": "stretches B–O"}, {"frequency_cm-1": 837, "symmetry": "B3u (∥ a)", "relative_intensity": 18, "raman_active": false, "kinetic_energy": "O 86%", "motion": "stretches B–O"}, {"frequency_cm-1": 883, "symmetry": "B3u (∥ a)", "relative_intensity": 100, "raman_active": false, "kinetic_energy": "O 54%, B 46%", "motion": "stretches B–O"}, {"frequency_cm-1": 896, "symmetry": "B1g", "relative_intensity": null, "raman_active": true, "kinetic_energy": "O 69%, B 31%", "motion": "stretches B–O"}, {"frequency_cm-1": 928, "symmetry": "Ag", "relative_intensity": null, "raman_active": true, "kinetic_energy": "O 72%, B 28%"}, {"frequency_cm-1": 930, "symmetry": "B3g", "relative_intensity": null, "raman_active": true, "kinetic_energy": "O 60%, B 40%", "motion": "stretches B–O"}, {"frequency_cm-1": 966, "symmetry": "Au", "relative_intensity": null, "raman_active": false, "kinetic_energy": "O 68%, B 32%", "motion": "stretches B–O"}, {"frequency_cm-1": 974, "symmetry": "B1g", "relative_intensity": null, "raman_active": true, "kinetic_energy": "B 52%, O 48%", "motion": "stretches B–O"}, {"frequency_cm-1": 994, "symmetry": "B2g", "relative_intensity": null, "raman_active": true, "kinetic_energy": "B 53%, O 47%", "motion": "stretches B–O"}, {"frequency_cm-1": 1004, "symmetry": "B1u (∥ c)", "relative_intensity": 43, "raman_active": false, "kinetic_energy": "B 54%, O 46%", "motion": "stretches B–O"}, {"frequency_cm-1": 1032, "symmetry": "B1g", "relative_intensity": null, "raman_active": true, "kinetic_energy": "B 83%, O 17%", "motion": "stretches B–O"}, {"frequency_cm-1": 1041, "symmetry": "B1u (∥ c)", "relative_intensity": 51, "raman_active": false, "kinetic_energy": "B 84%, O 16%", "motion": "stretches B–O"}, {"frequency_cm-1": 1059, "symmetry": "B3u (∥ a)", "relative_intensity": 0, "raman_active": false, "kinetic_energy": "B 57%, O 43%", "motion": "stretches B–O"}, {"frequency_cm-1": 1074, "symmetry": "B2u (∥ b)", "relative_intensity": 30, "raman_active": false, "kinetic_energy": "B 81%, O 19%", "motion": "stretches B–O"}, {"frequency_cm-1": 1084, "symmetry": "Ag", "relative_intensity": null, "raman_active": true, "kinetic_energy": "B 80%, O 20%", "motion": "stretches B–O"}, {"frequency_cm-1": 1095, "symmetry": "B2u (∥ b)", "relative_intensity": 5, "raman_active": false, "kinetic_energy": "B 79%, O 21%", "motion": "stretches B–O"}, {"frequency_cm-1": 1107, "symmetry": "B2g", "relative_intensity": null, "raman_active": true, "kinetic_energy": "B 89%", "motion": "stretches B–O"}, {"frequency_cm-1": 1113, "symmetry": "Au", "relative_intensity": null, "raman_active": false, "kinetic_energy": "B 71%, O 29%", "motion": "stretches B–O"}, {"frequency_cm-1": 1131, "symmetry": "B2u (∥ b)", "relative_intensity": 64, "raman_active": false, "kinetic_energy": "B 58%, O 42%", "motion": "stretches B–O"}, {"frequency_cm-1": 1136, "symmetry": "B3g", "relative_intensity": null, "raman_active": true, "kinetic_energy": "B 64%, O 36%", "motion": "stretches B–O"}, {"frequency_cm-1": 1151, "symmetry": "B1g", "relative_intensity": null, "raman_active": true, "kinetic_energy": "B 69%, O 31%", "motion": "stretches B–O"}, {"frequency_cm-1": 1182, "symmetry": "B3u (∥ a)", "relative_intensity": 14, "raman_active": false, "kinetic_energy": "B 52%, O 48%", "motion": "stretches B–O"}, {"frequency_cm-1": 1182, "symmetry": "Ag", "relative_intensity": null, "raman_active": true, "kinetic_energy": "B 60%, O 40%", "motion": "stretches B–O"}]}, "structure": {"cell": {"a": 10.855, "b": 6.361, "c": 5.181}, "sites": [["Ni", "4c", 0, 0.2431, 0.25], ["B", "8e", 0.2017, 0, 0], ["B", "8g", 0.1159, 0.6847, 0.25], ["O", "4c", 0, 0.5675, 0.25], ["O", "8g", 0.2221, 0.5227, 0.25], ["O", "16h", 0.1266, 0.1859, 0.5229]], "relaxed_in": "r²SCAN+U (U = 2.4 eV on Ni)", "starting_structure": "a calculated one from the Materials Project"}, "ground_state": {"method": "r²SCAN+U", "program": "dft", "energy_above_hull_meV_per_atom": 5, "magnetic_order": "antiferromagnetic"}, "notes_on_the_results": {"notes": ["The Born charges, as means over directions and each element's atoms, are 2.15 for Ni, 2.56 for B and −1.77 for O.", "The remaining notes are on the crystal's structure and ground state.", "The crystal lies 5 meV per atom above another structure of this formula, one from OQMD in space group P6_522."]}, "run_times": {"this_property": ["r²SCAN+U finite-difference Γ-point phonons with their ground state (48 atoms, 32 k-points, spin-polarised): 2.3 h on 16 vCPUs (AMD EPYC).", "r²SCAN+U single point with Berry-phase polarisation, 73 runs (48 atoms, 36 k-points, spin-polarised): 1.9 to 6.1 min each on 16 vCPUs, summing to 3.4 h.", "HSE06 single point (48 atoms, 12 k-points, spin-polarised): 47 s on 16 vCPUs (AMD EPYC).", "HSE06 DFPT permittivity and Born charges with their ground state (48 atoms, 12 k-points, spin-polarised): 21 min on 32 vCPUs (AMD EPYC).", "Together these used 103 vCPU-hours."]}}